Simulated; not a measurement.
{"formula": "AcSbO2Se", "space_group": "Cmcm", "property": "Bader charges", "method": {"name": "r²SCAN, with Bader's analysis of the density", "program": "our DFT code", "known_error": "In our tests on over 100 crystals, our DFT code's and VASP's mean charges of an element differed by 0.01 e in the median, and by about 0.3 e at most, in perchlorates, where our DFT code's match a calculation with all the electrons."}, "notes": ["A Bader charge is not an oxidation state: in a salt it's usually smaller, and in an alloy it also counts how the atoms share the space.", "Our own script averages the atoms' charges, and gives any maximum of the density on a bond between two like atoms of a non-metal or metalloid to those atoms.", "The values leave out spin–orbit coupling.", "The remaining notes are on the crystal's structure and ground state.", "The gap in r²SCAN is typically 20 to 30% too narrow, by our tests."], "structure": {"cell": {"a": 5.698, "b": 12.5, "c": 5.562}, "sites": [["Ac", "4c", 0, 0.129, 0.25], ["Sb", "4c", 0, 0.4232, 0.25], ["O", "8e", 0.2735, 0, 0], ["Se", "4c", 0, 0.7532, 0.25]], "relaxed_in": "r²SCAN", "starting_structure": "a calculated one from the Alexandria database"}, "values": {"mean_charges_e": {"Ac": 2.18, "Sb": 1.83, "O": -1.35, "Se": -1.3}, "mean_basin_volumes_Å3": {"Ac": 22.3, "Sb": 17.9, "O": 13.4, "Se": 32.1}}, "ground_state": {"method": "r²SCAN", "program": "our DFT code", "energy_above_hull_meV_per_atom": 0, "magnetic_order": "none"}, "run_times": {"this_property": ["Our DFT code, r²SCAN single point with Bader charges (10 atoms, 200 k-points): 15 s on 4 vCPUs (AMD EPYC)."]}}